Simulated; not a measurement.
{"material": "W(110) on N-ended Ta₂N(11−21) (ε-Fe₂N structure)", "family": "metal films on conducting carbides and nitrides", "design": {"metal": "W(110)", "substrate": "Ta2N(11-21):N"}, "interface": "W(110) on N-ended Ta₂N(11−21) (ε-Fe₂N structure)", "metal_structure": "bcc", "model": "A clean film on a clean face, at 0 K. It is strained to a common cell with at least six of its atoms to a layer, and never to a smaller one or a multiple of that, even where the two lattices match, so it usually meets the face at many different sites. The work of adhesion is the work to part them, or twice the metal's surface energy if that is less. The contact angle follows from it by the Young–Dupré equation.", "method": "r²SCAN+rVV10 with PAW at 450 eV, in the DFT code. The learned potential PET-MAD searched for the face's reconstruction and the film's placing, and DFT relaxed the lowest that it found, with the ceramic's lower half held and the film's outer layers rigid. There is no dipole correction. Each material's crystal and surface energy, and an insulator's band edges, were calculated once beforehand, and aren't among this design's timed runs.", "check_against_measurements": {"summary": "The work of adhesion was compared with published wetting, mostly read at second hand (Samsonov 1980, Xiao 1996, Nicholas 1998, Frage 2002, and others). Nearly all is of liquid drops, whose works were divided by 0.78, the median ratio of the liquids' measured tensions to the calculated surface energies. Only six pairs on these crystals were scored, too few for a verdict. Changes between Ag, Cu, Co and Ni on TiN were 0.89 J/m² off, against 1.68 for predicting none. The one change of substrate was 2.7 J/m² off, against a single doubtful angle for Co on ZrN, so the least change is supported only for a change of metal. On TiN and TiC, Ag, Cu, Co and Sn came out 0.5 to 1.2 J/m² too high. Pairs that reacted in the laboratory or were disputed were left out, though some are allowed here, such as Co on TiC. The angle was not scored, and the height is unchecked. Those six are all on the rock salt structure. Two that were found later, Cu on Mo₂C and Ag on Ti₂SnC, were missed by 0.1 and 0.2 J/m². The second was calculated to wet fully, so its value is just twice silver's surface energy. The other structures are unchecked, as are films of Sb, Bi and compounds.", "properties": {"work of adhesion": {"bar": "missed, with an error in a change of 1.30 J/m² where at most 0.45 was allowed, on 4 independent changes where 8 were needed", "least_change_taken_as_resolved": "1.5 J/m²"}}}, "warnings": ["This face's ending names its highest atoms, or an ionic crystal's highest cation, which needn't make up its whole outer plane.", "To fit the cell, the film is strained by over 7% in one direction, far more than a thick film would hold. The work to part is that strained film's, while the metal's surface energy, which sets the contact angle and caps the work of adhesion, is the unstrained one."], "work_of_adhesion_J_per_m2": 3.91, "work_to_part_J_per_m2": 3.91, "work_to_part_before_sides_relax_J_per_m2": 4.9, "work_to_part_by_PET_MAD_J_per_m2": 3.32, "given_back_as_sides_relax_J_per_m2": {"film": 0.24, "ceramic": 0.75}, "contact_angle_degrees": 90, "metal_surface_energy_J_per_m2": 3.91, "ceramic_surface_energy_mean_of_both_faces_J_per_m2": 2.89, "first_layer_above_highest_ceramic_atom_angstrom": 1.39, "first_layer_to_nearest_ceramic_atom": {"W–Ta": {"least_angstrom": 2.66, "mean_angstrom": 2.88, "film_atoms": 15, "film_atoms_near_the_least": 14, "near_means_within_angstrom": 0.35}, "W–N": {"least_angstrom": 2.0, "mean_angstrom": 2.3, "film_atoms": 15, "film_atoms_near_the_least": 12, "near_means_within_angstrom": 0.35}}, "in_the_top_angstrom_of_a_cell_of_the_bare_face": "4 N and 3 Ta", "area_angstrom2": 102.1, "film_principal_strains": [0.0503, -0.0827], "angle_as_laid_between_film_shortest_in_plane_bond_and_face_shortest_repeat_degrees": 19.3, "k_mesh": [4, 2, 1], "crystals": ["Ta₂N is indexed in P-31m, with a = 5.279 Å, c = 4.921 Å, as DFT relaxed it. It started from the Materials Project's entry mp-1079438, which PET-MAD relaxed first."], "structure_relaxed_by_PET_MAD": {"cell_angstrom": [[7.217, 0.0, 0.0], [2.849, 14.149, 0.0], [0.0, 0.0, 27.627]], "elements": ["Ta", "Ta", "Ta", "Ta", "Ta", "Ta", "N", "N", "Ta", "Ta", "Ta", "Ta", "Ta", "Ta", "N", "N", "N", "N", "Ta", "Ta", "Ta", "Ta", "Ta", "Ta", "N", "N", "Ta", "Ta", "Ta", "Ta", "Ta", "Ta", "N", "N", "N", "N", "Ta", "Ta", "Ta", "Ta", "Ta", "Ta", "N", "N", "Ta", "Ta", "Ta", "Ta", "Ta", "Ta", "N", "N", "N", "N", "Ta", "Ta", "Ta", "Ta", "Ta", "Ta", "N", "N", "Ta", "Ta", "Ta", "Ta", "Ta", "Ta", "N", "N", "N", "N", "W", "W", "W", "W", "W", "W", "W", "W", "W", "W", "W", "W", "W", "W", "W", "W", "W", "W", "W", "W", "W", "W", "W", "W", "W", "W", "W", "W", "W", "W", "W", "W", "W", "W", "W", "W", "W", "W", "W", "W", "W", "W", "W", "W", "W", "W", "W", "W", "W", "W", "W", "W", "W", "W", "W", "W", "W", "W", "W", "W"], "positions_angstrom": [[5.106, 4.09, 5.674], [6.53, 11.165, 5.674], [3.019, 6.564, 5.656], [4.444, 13.639, 5.656], [6.937, 1.785, 5.663], [8.361, 8.86, 5.663], [1.862, 1.575, 5.519], [3.287, 8.65, 5.519], [2.045, 3.654, 5.948], [3.469, 10.729, 5.948], [3.994, 1.327, 5.938], [5.418, 8.402, 5.938], [7.42, 6.055, 5.875], [8.844, 13.13, 5.875], [7.181, 3.943, 5.5], [8.605, 11.017, 5.5], [3.555, 4.91, 6.831], [4.979, 11.984, 6.831], [1.729, 1.43, 7.822], [3.154, 8.504, 7.822], [7.042, 3.779, 7.852], [8.466, 10.854, 7.852], [5.095, 6.152, 7.803], [6.52, 13.227, 7.803], [7.208, 5.921, 7.96], [8.632, 12.996, 7.96], [5.968, 0.986, 8.215], [7.393, 8.061, 8.215], [2.098, 5.686, 8.199], [3.522, 12.761, 8.199], [4.06, 3.332, 8.212], [5.484, 10.407, 8.212], [3.608, 6.893, 9.187], [5.033, 13.968, 9.187], [7.47, 2.177, 9.187], [8.894, 9.252, 9.187], [7.048, 5.788, 10.16], [8.436, 12.843, 10.114], [3.636, 1.101, 10.223], [5.114, 8.129, 10.18], [1.7, 3.396, 10.218], [3.185, 10.435, 10.134], [3.805, 3.183, 10.476], [5.299, 10.218, 10.371], [4.064, 5.272, 10.548], [5.569, 12.313, 10.459], [5.932, 2.907, 10.592], [7.432, 9.94, 10.586], [0.665, 0.571, 10.46], [2.096, 7.616, 10.528], [7.566, 4.236, 13.903], [9.387, 11.576, 13.699], [5.598, 6.566, 11.528], [7.038, 13.624, 11.499], [3.546, 2.908, 12.736], [5.128, 10.036, 12.548], [1.701, 5.342, 12.73], [3.164, 12.415, 12.242], [5.64, 0.61, 12.604], [7.138, 7.644, 12.678], [0.504, 0.351, 12.514], [1.995, 7.463, 12.609], [0.743, 2.404, 12.835], [2.252, 9.574, 12.877], [2.537, -0.066, 12.838], [4.023, 7.228, 12.876], [5.904, 4.929, 12.879], [7.478, 11.91, 12.805], [3.932, 1.072, 13.869], [5.502, 8.471, 13.85], [3.778, 5.056, 12.794], [5.251, 12.052, 12.576], [15.071, 13.68, 15.208], [12.435, 14.627, 15.442], [9.852, 15.417, 15.414], [14.384, 16.435, 15.453], [11.666, 17.423, 15.307], [16.173, 18.216, 15.466], [13.608, 19.209, 15.053], [10.715, 20.122, 15.295], [15.322, 21.09, 15.316], [12.455, 22.012, 15.31], [17.111, 23.038, 15.266], [14.372, 23.812, 15.248], [11.586, 24.937, 15.405], [16.078, 25.866, 15.278], [10.637, 12.625, 15.316], [8.342, 12.166, 17.608], [12.883, 13.085, 17.613], [10.199, 14.024, 17.627], [14.724, 14.97, 17.641], [12.049, 15.952, 17.669], [9.354, 16.853, 17.663], [13.851, 17.855, 17.642], [11.172, 18.764, 17.625], [15.682, 19.704, 17.634], [12.986, 20.628, 17.53], [10.274, 21.593, 17.597], [14.794, 22.526, 17.59], [12.102, 23.447, 17.604], [16.599, 24.424, 17.574], [13.897, 25.352, 17.565], [15.157, 13.566, 19.892], [12.46, 14.51, 19.892], [9.764, 15.453, 19.892], [14.284, 16.396, 19.892], [11.587, 17.339, 19.892], [16.107, 18.283, 19.892], [13.41, 19.226, 19.892], [10.713, 20.169, 19.892], [15.233, 21.112, 19.892], [12.536, 22.056, 19.892], [17.056, 22.999, 19.892], [14.36, 23.942, 19.892], [11.663, 24.886, 19.892], [16.183, 25.829, 19.892], [10.637, 12.623, 19.892], [8.377, 12.151, 22.127], [12.897, 13.094, 22.127], [10.2, 14.038, 22.127], [14.72, 14.981, 22.127], [12.024, 15.924, 22.127], [9.327, 16.868, 22.127], [13.847, 17.811, 22.127], [11.15, 18.754, 22.127], [15.67, 19.698, 22.127], [12.973, 20.641, 22.127], [10.276, 21.584, 22.127], [14.796, 22.527, 22.127], [12.1, 23.471, 22.127], [16.62, 24.414, 22.127], [13.923, 25.357, 22.127]]}, "structure_relaxed_by_DFT": {"cell_angstrom": [[7.217, 0.0, 0.0], [2.849, 14.149, 0.0], [0.0, 0.0, 27.627]], "elements": ["Ta", "Ta", "Ta", "Ta", "Ta", "Ta", "N", "N", "Ta", "Ta", "Ta", "Ta", "Ta", "Ta", "N", "N", "N", "N", "Ta", "Ta", "Ta", "Ta", "Ta", "Ta", "N", "N", "Ta", "Ta", "Ta", "Ta", "Ta", "Ta", "N", "N", "N", "N", "Ta", "Ta", "Ta", "Ta", "Ta", "Ta", "N", "N", "Ta", "Ta", "Ta", "Ta", "Ta", "Ta", "N", "N", "N", "N", "Ta", "Ta", "Ta", "Ta", "Ta", "Ta", "N", "N", "Ta", "Ta", "Ta", "Ta", "Ta", "Ta", "N", "N", "N", "N", "W", "W", "W", "W", "W", "W", "W", "W", "W", "W", "W", "W", "W", "W", "W", "W", "W", "W", "W", "W", "W", "W", "W", "W", "W", "W", "W", "W", "W", "W", "W", "W", "W", "W", "W", "W", "W", "W", "W", "W", "W", "W", "W", "W", "W", "W", "W", "W", "W", "W", "W", "W", "W", "W", "W", "W", "W", "W", "W", "W"], "positions_angstrom": [[5.106, 4.09, 5.674], [6.53, 11.165, 5.674], [3.019, 6.564, 5.656], [4.444, 13.639, 5.656], [6.937, 1.785, 5.663], [8.361, 8.86, 5.663], [1.862, 1.575, 5.519], [3.287, 8.65, 5.519], [2.045, 3.654, 5.948], [3.469, 10.729, 5.948], [3.994, 1.327, 5.938], [5.418, 8.402, 5.938], [7.42, 6.055, 5.875], [8.844, 13.13, 5.875], [7.181, 3.943, 5.5], [8.605, 11.017, 5.5], [3.555, 4.91, 6.831], [4.979, 11.984, 6.831], [1.729, 1.43, 7.822], [3.154, 8.504, 7.822], [7.042, 3.779, 7.852], [8.466, 10.854, 7.852], [5.095, 6.152, 7.803], [6.52, 13.227, 7.803], [7.208, 5.921, 7.96], [8.632, 12.996, 7.96], [5.968, 0.986, 8.215], [7.393, 8.061, 8.215], [2.098, 5.686, 8.199], [3.522, 12.761, 8.199], [4.06, 3.332, 8.212], [5.484, 10.407, 8.212], [3.608, 6.893, 9.187], [5.033, 13.968, 9.187], [7.47, 2.177, 9.187], [8.894, 9.252, 9.187], [7.039, 5.785, 10.15], [8.402, 12.851, 10.095], [3.645, 1.102, 10.21], [5.122, 8.138, 10.171], [1.723, 3.397, 10.201], [3.198, 10.442, 10.114], [3.837, 3.192, 10.48], [5.306, 10.234, 10.366], [4.068, 5.286, 10.547], [5.547, 12.332, 10.48], [5.951, 2.931, 10.578], [7.439, 9.958, 10.578], [0.665, 0.572, 10.462], [2.1, 7.615, 10.535], [7.58, 4.232, 13.898], [9.375, 11.658, 13.693], [5.601, 6.595, 11.492], [6.994, 13.629, 11.488], [3.561, 2.915, 12.715], [5.151, 10.044, 12.536], [1.734, 5.355, 12.681], [3.149, 12.418, 12.164], [5.599, 0.603, 12.568], [7.139, 7.643, 12.651], [0.49, 0.351, 12.547], [2.015, 7.479, 12.656], [0.683, 2.456, 12.74], [2.264, 9.589, 12.854], [2.494, -0.05, 12.839], [4.04, 7.238, 12.842], [5.938, 4.953, 12.834], [7.506, 11.914, 12.77], [3.945, 1.011, 13.874], [5.535, 8.467, 13.845], [3.806, 5.05, 12.783], [5.24, 12.058, 12.668], [15.159, 13.612, 15.185], [12.489, 14.564, 15.456], [9.899, 15.399, 15.331], [14.406, 16.385, 15.435], [11.706, 17.376, 15.25], [16.162, 18.177, 15.429], [13.615, 19.193, 15.03], [10.735, 20.097, 15.254], [15.36, 21.07, 15.291], [12.481, 21.986, 15.264], [17.151, 23.021, 15.264], [14.372, 23.794, 15.207], [11.652, 24.888, 15.378], [16.099, 25.84, 15.186], [10.675, 12.6, 15.33], [8.384, 12.137, 17.55], [12.921, 13.049, 17.553], [10.244, 14.003, 17.564], [14.775, 14.939, 17.582], [12.078, 15.926, 17.617], [9.391, 16.819, 17.606], [13.881, 17.823, 17.575], [11.201, 18.728, 17.552], [15.719, 19.674, 17.575], [13.015, 20.597, 17.472], [10.304, 21.561, 17.547], [14.825, 22.501, 17.54], [12.134, 23.416, 17.559], [16.631, 24.397, 17.52], [13.931, 25.316, 17.526], [15.19, 13.538, 19.83], [12.493, 14.482, 19.83], [9.797, 15.425, 19.83], [14.317, 16.368, 19.83], [11.62, 17.311, 19.83], [16.14, 18.255, 19.83], [13.443, 19.198, 19.83], [10.746, 20.141, 19.83], [15.266, 21.084, 19.83], [12.57, 22.028, 19.83], [17.089, 22.971, 19.83], [14.393, 23.914, 19.83], [11.696, 24.858, 19.83], [16.216, 25.801, 19.83], [10.67, 12.595, 19.83], [8.41, 12.123, 22.065], [12.93, 13.066, 22.065], [10.233, 14.01, 22.065], [14.753, 14.953, 22.065], [12.057, 15.896, 22.065], [9.36, 16.84, 22.065], [13.88, 17.783, 22.065], [11.183, 18.726, 22.065], [15.703, 19.67, 22.065], [13.006, 20.613, 22.065], [10.31, 21.556, 22.065], [14.829, 22.499, 22.065], [12.133, 23.443, 22.065], [16.653, 24.386, 22.065], [13.956, 25.329, 22.065]]}, "notes_on_the_results": {"warnings": ["The ceramic's top, from which the height is taken, is at its highest N, and 0.29 Å above the bare face's. Of the atoms in its outer 1 Å, 3 of 8 N have risen by 0.24 to 0.30 Å, 5 of 9 Ta have risen by 0.11 to 0.20 Å and 3 of 8 N have sunk by 0.17 to 0.28 Å. The rest have kept their heights within 0.1 Å."]}, "run_times": ["search of a film's placings with PET-MAD (132 atoms): 140 s on 16 vCPUs (AMD EPYC).", "r²SCAN+rVV10 relaxation of a slab, 5 runs (60 to 132 atoms): 48 to 662 s each on 16 vCPUs (Intel Xeon)."]}